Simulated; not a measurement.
{"material": "AlN with Ca on 25% of the cation sites and Ge on 25% of the cation sites, stress-free", "wanted": "its permittivity, stiffness and piezoelectric constants", "series": ["AlN with 12 Ca on cation sites and 12 X on cation sites, in a cell of 48 formula units, stress-free: the element X changes", "AlN with 12 X on cation sites and 12 Ge on cation sites, in a cell of 48 formula units, stress-free: the element X changes", "AlN with n Ca on cation sites and n Ge on cation sites, in a cell of 48 formula units, stress-free: the number n changes"], "method": "Plane-wave PAW DFT in our DFT code, at 0 K, in a neutral periodic cell of 48 formula units, Al24Ca12Ge12N48, with a smooth cutoff centred at 570 eV (510 in HSE06). Structures were searched with the learned potential PET-MAD, and relaxed on the forces of r²SCAN+rVV10. The cations are in one fixed quasi-random arrangement. The cell's a and c are relaxed, and it keeps its hexagonal shape. Values in r²SCAN, PBEsol, LDA and HSE06 are each relaxed again in that functional, on its own lattice. Gaps are between the last filled and the first empty level on four k-points that include Γ, after a search for lower electronic states. Optical permittivities and Born charges are by perturbation theory, on k-points that our DFT code refines. The ions' harmonic response, the stiffness and the Berry phases are by finite differences on the k-point (¼, ¼, ¼), and in HSE06 on those four points.", "definitions": "Permittivities are relative and at fixed strain, stiffnesses are at fixed field, and piezoelectric constants are the proper ones. All are those of one domain, with no part from moving walls, hopping defects or a change of phase. Axis 3 is c, from a cation to the anion that it bonds along c, and the tensors are averaged about it. d33f = e33/C33 and e31f = e31 − e33·C13/C33 are a clamped film's, kt² = e33²/(e33² + ε₀·ε33·C33), and the sound speed is the longitudinal one at open circuit. The effective polar frequency is that at which one vibration with all the Born charges' strength would give the ions' part of the permittivity. The shifts are means along axis 3, for a field or a strain along it, and linearity is tested only there. Coordinations are Hoppe's effective ones.", "known_errors": ["Mean errors of r²SCAN+rVV10 against measurements at room temperature, with marks that were set beforehand: undoped wurtzites' stiffness, 5% on 15 values (mark 10%); undoped wurtzites' piezoelectric constants, 17% on 6 values (mark 20%); undoped wurtzites' static permittivity, 8% on 5 values (mark 15%); AlScN's stiffness, 5% on 14 values (mark 10%) and 8% on 6 changes with doping (mark 50%); AlScN's piezoelectric constants e, 10% on 11 values (mark 20%) and 22% on 2 changes with doping (mark 50%); AlScN's piezoelectric constants d, 13% on 7 values (mark 30%); d33 in wurtzite alloys other than AlScN, 57% on 4 values (mark 30%), which misses; their gain in d33, 37% on 6 changes with doping (mark 50%); AlN alloys' coupling, 36% on 7 values (mark 30%) and 65% on 2 changes with doping (mark 50%), which misses; AlN alloys' sound speed, 6% on 5 values (mark 7%) and 20% on 3 changes with doping (mark 50%); AlN alloys' static permittivity, 19% on 8 values (mark 20%); wurtzites' optical permittivity, 12% on 11 values (mark 10%) and 37% on 5 changes with doping (mark 50%), which misses.", "For AlN and its alloys alone, the sizes were off by these amounts: static permittivity −35 to +15% (9 values); constants e −13 to +24% (14 values); constants d −22 to +28% (9 values); coupling −4 to +94% (7 values); stiffness −16 to +14% (19 values); optical permittivity −6 to −3% (3 values).", "Most alloys' measured values are films' or resonators', and laboratories differ by up to about half, so that error may not all be the method's. Strained films, GaN's piezoelectric constants and hosts other than AlN, GaN and ZnO weren't checked against measurements.", "Against denser k-meshes, in three alloys, the semilocal permittivities, stiffnesses and e33 moved by 0.2% at most, and the shears' e by under 2%.", "In 8 polar cells VASP, along our DFT code's patterns of shifts, differed on average by 12.6% in the ions' part of ε33, 1.2% in e33 and 0.3% in C33.", "In 12 nitride alloys, the standard deviation between two or three quasi-random arrangements was 0 to 8% in e33, 1 to 12% in d33f and 0 to 5% in ε33."], "phases": {"wurtzite": {"static_permittivity_33": {"r²SCAN+rVV10": 11.33, "r²SCAN": 11.38, "PBEsol": 12.12, "LDA": 11.82, "HSE06": 11.1}, "static_permittivity_11": {"r²SCAN+rVV10": 10.26, "r²SCAN": 10.35, "PBEsol": 10.87, "LDA": 10.56, "HSE06": 10.09}, "optical_permittivity_33": {"r²SCAN+rVV10": 5.03, "r²SCAN": 5.01, "PBEsol": 5.53, "LDA": 5.41, "HSE06": 4.76}, "optical_permittivity_11": {"r²SCAN+rVV10": 4.94, "r²SCAN": 4.92, "PBEsol": 5.41, "LDA": 5.31, "HSE06": 4.68}, "e33_C_per_m2": {"r²SCAN+rVV10": 1.36, "r²SCAN": 1.29, "PBEsol": 1.42, "LDA": 1.52, "HSE06": 1.33}, "e31_C_per_m2": {"r²SCAN+rVV10": -0.53, "r²SCAN": -0.51, "PBEsol": -0.55, "LDA": -0.59, "HSE06": -0.51}, "e15_C_per_m2": {"r²SCAN+rVV10": -0.3, "r²SCAN": -0.27, "PBEsol": -0.31, "LDA": -0.35, "HSE06": -0.27}, "d33_pm_per_V": {"r²SCAN+rVV10": 8.4, "r²SCAN": 8.0, "PBEsol": 9.7, "LDA": 10.1, "HSE06": 8.0}, "d31_pm_per_V": {"r²SCAN+rVV10": -3.7, "r²SCAN": -3.5, "PBEsol": -4.3, "LDA": -4.4, "HSE06": -3.5}, "d15_pm_per_V": {"r²SCAN+rVV10": -3.7, "r²SCAN": -3.4, "PBEsol": -4.3, "LDA": -4.5, "HSE06": -3.4}, "d33f_pm_per_V": {"r²SCAN+rVV10": 5.39, "r²SCAN": 5.16, "PBEsol": 6.07, "LDA": 6.22, "HSE06": 5.21}, "e31f_C_per_m2": {"r²SCAN+rVV10": -1.09, "r²SCAN": -1.03, "PBEsol": -1.16, "LDA": -1.26, "HSE06": -1.04}, "thickness_coupling_kt2_percent": {"r²SCAN+rVV10": 6.8, "r²SCAN": 6.2, "PBEsol": 7.4, "LDA": 8.3, "HSE06": 6.6}, "C33_GPa": {"r²SCAN+rVV10": 252, "r²SCAN": 251, "PBEsol": 233, "LDA": 244, "HSE06": 254}, "C11_GPa": {"r²SCAN+rVV10": 257, "r²SCAN": 255, "PBEsol": 242, "LDA": 256, "HSE06": 260}, "C12_GPa": {"r²SCAN+rVV10": 122, "r²SCAN": 118, "PBEsol": 116, "LDA": 124, "HSE06": 120}, "C13_GPa": {"r²SCAN+rVV10": 103, "r²SCAN": 101, "PBEsol": 100, "LDA": 108, "HSE06": 102}, "C44_GPa": {"r²SCAN+rVV10": 79, "r²SCAN": 80, "PBEsol": 73, "LDA": 77, "HSE06": 81}, "sound_speed_along_c_km_per_s": {"r²SCAN+rVV10": 8.4, "r²SCAN": 8.38, "PBEsol": 8.13, "LDA": 8.24, "HSE06": 8.44}, "gap_eV": {"r²SCAN+rVV10": 1.6, "r²SCAN": 1.59, "PBEsol": 1.19, "LDA": 1.35, "HSE06": 2.44}, "lattice_constants_A": {"r²SCAN+rVV10": [3.279, 5.185], "r²SCAN": [3.285, 5.195], "PBEsol": [3.285, 5.188], "LDA": [3.257, 5.14], "HSE06": [3.282, 5.185]}, "what_explains_them_in_r²SCAN+rVV10": {"c_over_a": 1.581, "mean_u": 0.3855, "least_and_most_buckling_of_a_column_A": [0.19, 0.82], "volume_per_cation_site_A3": 24.14, "density_g_per_cm3": 3.829, "by_element": {"Al": {"coordination": 3.8, "bond_A": 1.903, "bader_charge_e": 2.49, "born_charge_11_33_e": [2.62, 2.72], "shift_against_N_pm_per_MV_per_cm": 0.28, "shift_against_N_pm_per_percent_of_strain": 0.72}, "Ca": {"coordination": 4.1, "bond_A": 2.285, "bader_charge_e": 1.44, "born_charge_11_33_e": [2.17, 2.25], "shift_against_N_pm_per_MV_per_cm": 0.41, "shift_against_N_pm_per_percent_of_strain": 2.32}, "Ge": {"coordination": 3.7, "bond_A": 1.87, "bader_charge_e": 2.0, "born_charge_11_33_e": [3.11, 3.13], "shift_against_N_pm_per_MV_per_cm": 0.27, "shift_against_N_pm_per_percent_of_strain": 0.65}, "N": {"coordination": 3.2, "bond_A": 1.909, "bader_charge_e": -2.11, "born_charge_11_33_e": [-2.63, -2.7]}}, "largest_shear_stress_that_the_held_shape_leaves_GPa": 1.9, "effective_polar_frequency_11_33_per_cm": [516, 487], "ions'_part_of_the_permittivity_33": {"linear": 6.3, "between fields of ±1 MV/cm": 6.3}, "with_the_ions_clamped": {"e33_C_per_m2": -0.52, "C33_GPa": 375}, "ions'_part_of_e33_C_per_m2": {"linear": 1.88, "between strains of ±0.5%": 1.87}}}}, "changes": {"from": "AlN, stress-free", "the wurtzite phase's static permittivity along c": {"r²SCAN+rVV10": 2.18, "r²SCAN": 2.21, "PBEsol": 2.33, "LDA": 2.29, "HSE06": 1.95, "methods_agree_on_the_sign": "yes"}, "the wurtzite phase's e33, in C/m²": {"r²SCAN+rVV10": -0.15, "r²SCAN": -0.17, "PBEsol": -0.17, "LDA": -0.12, "HSE06": -0.2, "methods_agree_on_the_sign": "yes"}, "the wurtzite phase's d33 with its plane clamped, in pm/V": {"r²SCAN+rVV10": 1.47, "r²SCAN": 1.35, "PBEsol": 1.59, "LDA": 1.79, "HSE06": 1.19, "methods_agree_on_the_sign": "yes"}, "the wurtzite phase's thickness coupling kt², in %": {"r²SCAN+rVV10": 0.0, "r²SCAN": -0.2, "PBEsol": -0.2, "LDA": 0.4, "HSE06": -0.5, "methods_agree_on_the_sign": "no"}, "the wurtzite phase's C33, in GPa": {"r²SCAN+rVV10": -132, "r²SCAN": -133, "PBEsol": -121, "LDA": -127, "HSE06": -127, "methods_agree_on_the_sign": "yes"}}, "r²SCAN+rVV10_structure_of_the_wurtzite_phase": {"cell_A": [[9.838, 0.0, 0.0], [0.0, 11.36, 0.0], [0.0, 0.0, 10.369]], "fractional_positions": {"Al": "0.9983 0.9977 0.9984; 0.1699 0.2468 0.9969; 0.9893 0.0071 0.4987; 0.1553 0.2555 0.5047; 0.9870 0.1743 0.7474; 0.1459 0.4100 0.7441; 0.9856 0.6602 0.2559; 0.9961 0.5006 0.5090; 0.9951 0.6567 0.7444; 0.3362 0.1706 0.2580; 0.5058 0.4199 0.2570; 0.5003 0.2537 0.4972; 0.5080 0.9250 0.2632; 0.5211 0.9082 0.7525; 0.8295 0.2596 0.9876; 0.6730 0.9992 0.4996; 0.8368 0.2484 0.5070; 0.6705 0.1683 0.7431; 0.8324 0.4193 0.7445; 0.6707 0.4980 0.0070; 0.8227 0.9161 0.2674; 0.6700 0.4994 0.5048; 0.8333 0.7534 0.5029; 0.6771 0.6633 0.7466", "Ca": "0.9919 0.1647 0.2313; 0.1651 0.4171 0.2431; 0.1582 0.9165 0.2288; 0.1448 0.9124 0.7593; 0.3570 0.0011 0.9887; 0.3340 0.9985 0.4944; 0.3336 0.1649 0.7302; 0.5140 0.4080 0.7546; 0.3299 0.4912 0.9929; 0.3358 0.6797 0.7413; 0.7038 0.0073 0.0092; 0.8348 0.7548 0.9946", "Ge": "0.9935 0.4950 0.9920; 0.1700 0.7430 0.0124; 0.1401 0.7536 0.5029; 0.5083 0.2554 0.0061; 0.5065 0.7445 0.9976; 0.3381 0.6594 0.2580; 0.3247 0.4872 0.5141; 0.5155 0.7525 0.5059; 0.6635 0.1698 0.2589; 0.8227 0.4199 0.2511; 0.6665 0.6679 0.2595; 0.8378 0.9247 0.7350", "N": "0.9472 0.9822 0.1659; 0.1913 0.2360 0.1723; 0.9953 0.1711 0.4504; 0.1577 0.4250 0.4605; 0.9720 0.0228 0.6735; 0.1328 0.2581 0.6845; 0.9962 0.1665 0.9431; 0.1312 0.4022 0.9342; 0.9622 0.5090 0.1766; 0.1631 0.7069 0.1957; 0.9884 0.6591 0.4390; 0.1324 0.9043 0.4521; 0.9890 0.4987 0.6904; 0.1352 0.7313 0.6711; 0.0282 0.6492 0.9312; 0.1545 0.9003 0.9891; 0.3615 0.0113 0.2264; 0.5079 0.2533 0.2037; 0.3275 0.2016 0.4415; 0.5029 0.4240 0.4480; 0.3553 0.9670 0.7207; 0.5292 0.2350 0.6647; 0.3469 0.2041 0.9430; 0.5285 0.4084 0.9766; 0.3632 0.5110 0.2127; 0.5058 0.7507 0.1971; 0.3359 0.6714 0.4482; 0.5311 0.8983 0.4391; 0.3107 0.4836 0.6896; 0.5396 0.7535 0.6775; 0.3363 0.6882 0.9625; 0.5454 0.8857 0.9333; 0.6661 0.0086 0.2282; 0.7996 0.2719 0.1761; 0.6720 0.1713 0.4390; 0.8324 0.4170 0.4353; 0.6743 0.0004 0.6869; 0.8279 0.2584 0.6925; 0.6673 0.1896 0.9286; 0.8312 0.4252 0.9356; 0.6673 0.5085 0.2016; 0.8218 0.7491 0.2207; 0.6663 0.6617 0.4414; 0.8315 0.9149 0.4499; 0.6951 0.5139 0.6782; 0.8365 0.7514 0.6909; 0.6427 0.6445 0.9319; 0.8729 0.9226 0.9014"}}, "run_times": ["one phase's search with PET-MAD, and its r²SCAN+rVV10 relaxations in our DFT code, 2 runs (96 atoms): 277 to 308 s each on 8 vCPUs (Intel Xeon).", "r²SCAN+rVV10 relaxations and responses to fields and strains, for 1 phase, in our DFT code (96 atoms): 1,182 s on 16 vCPUs (AMD EPYC).", "the phases relaxed again in r²SCAN, in our DFT code, with steps from PET-MAD (96 atoms): 38 s on 8 vCPUs (AMD EPYC).", "r²SCAN relaxations and responses to fields and strains, for 1 phase, in our DFT code (96 atoms): 869 s on 16 vCPUs (AMD EPYC).", "the phases relaxed again in PBEsol, in our DFT code, with steps from PET-MAD (96 atoms): 50 s on 8 vCPUs (AMD EPYC).", "PBEsol relaxations and responses to fields and strains, for 1 phase, in our DFT code (96 atoms): 1,085 s on 16 vCPUs (AMD EPYC).", "the phases relaxed again in LDA, in our DFT code, with steps from PET-MAD (96 atoms): 97 s on 8 vCPUs (Intel Xeon).", "LDA relaxations and responses to fields and strains, for 1 phase, in our DFT code (96 atoms): 662 s on 16 vCPUs (AMD EPYC).", "HSE06 relaxations and responses to fields and strains, for 1 phase, in our DFT code (96 atoms): 182 s on one H100."]}